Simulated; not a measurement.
{"formula": "ZrAuGa", "space_group": "F-43m", "property": "band gap", "method": {"name": "HSE06, without phonons or spin–orbit coupling, but for the values that name the coupling", "program": "dft", "known_error": "In our tests on 27 semiconductors to which it gave under 1 eV, HSE06 missed the measured gap by 0.2 eV on average."}, "notes": ["The change that spin–orbit coupling makes to the gap is from HSE06 made self-consistent with it.", "In our tests on 16 gaps under 4 eV, HSE06 with the coupling was 0.2 eV narrower than measured on average, and it can be 1 eV narrower in an ionic crystal."], "values": {"band_gap_eV": 0.91, "gap_type": "indirect", "valence_top_at": "Γ", "conduction_bottom_at": "X", "least_direct_gap_eV": 1.01, "least_direct_gap_at": "X", "band_gap_with_spin_orbit_eV": 0.78, "least_direct_gap_with_spin_orbit_eV": 0.91}, "structure": {"cell": {"a": 6.265}, "sites": [["Zr", "4a", 0, 0, 0], ["Au", "4c", 0.25, 0.25, 0.25], ["Ga", "4b", 0.5, 0.5, 0.5]], "relaxed_in": "r²SCAN", "starting_structure": "a calculated one from the Alexandria database"}, "ground_state": {"method": "r²SCAN", "program": "dft", "energy_above_hull_meV_per_atom": 31, "band_gap_eV": 0.79, "band_gap_with_spin_orbit_eV": 0.66, "magnetic_order": "none"}, "notes_on_the_results": {"notes": ["The remaining notes are on the crystal's structure and ground state.", "The crystal lies 31 meV per atom above another structure of this formula, one from the Materials Project in space group P-6m2."]}, "run_times": {"this_property": ["HSE06 single point with band energies (3 atoms, 6×6×6 k-mesh, bands at 2 k-points): 19 s on 16 vCPUs (Intel Xeon).", "HSE06 single point (3 atoms, 4×4×4 k-mesh): 6 s on 16 vCPUs (Intel Xeon).", "HSE06+SOC single point (3 atoms, 4×4×4 k-mesh): 25 s on 16 vCPUs (Intel Xeon).", "Together these used 13 vCPU-minutes."]}}